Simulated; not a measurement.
{"material": "amorphous Cu₆₇Ta₂₈Si₅", "family": "amorphous metals", "design": {"base": "Cu", "second": "Si", "second_percent": 5, "third": "Ta", "third_percent": 28, "fourth": null, "fourth_percent": 0}, "nominal_atomic_percent": {"Cu": 67.0, "Si": 5.0, "Ta": 28.0}, "method": "One cell of this glass, which learned potentials quenched from the melt and DFT then relaxed. One cell's values scatter about the glass's. So fast a quench leaves more disorder than a real glass has, and the composition may really crystallise or unmix. VASP then calculated the cells in r²SCAN at one k-point, without spin. A cell counts as relaxed if no force is over 0.15 eV/Å. For the moduli, our DFT code relaxed the atoms of this cell further, to a tolerance of 0.01 eV/Å, in r²SCAN at one k-point, at VASP's volume and with spin treated as in VASP. No atom moved by more than 0.03 Å. Our DFT code then relaxed the atoms again under each of six strains, at ±1%. A cell gives no moduli if an atom then moves by over 0.15 Å. One k-point is coarse for a metal, so a finer mesh could move the moduli either way. The moduli are Voigt's averages, an upper bound. Neighbours are counted within the mean of their solid-angle shells, and their means are over the atoms. The mean bond length averages each kind of bond's median. The formation energy is from the elements' crystals and molecules, whose runs had their own cutoff and k-meshes, with no correction.", "check_against_measurements": {"summary": "Against measurements on amorphous metals, this method's mean error, and its root-mean-square error in a change, were: density 3% high and 9% (31 cases); Young's modulus 9% low and 17% (58 cases, and 2 with no value). Over amorphous materials of all sorts, they were 1% high and 2% for 50 bond lengths, and 1% high and 13% for 53 coordination numbers. No formation energy or thermal conductivity was compared. Magnetisations were compared almost only for alloys rich in Fe, Co and Ni. The spins start parallel, so a dilute alloy can keep a moment here and really be no ferromagnet, as Co₄₅Y₅₅ did, with 0.12 T. Moduli for which DFT relaxed the atoms under strain, as here, weren't compared with measurements. In those that were, a learned potential proposed how the atoms shift, which relaxes them less fully, and so gives stiffer values. So this record's method is probably further below measured moduli, on average, than that comparison shows.", "properties": {"density": {"bar": "missed, with an error in a change of 9%, against a bar of 5.5% and 80% for predicting no change", "least_change_taken_as_resolved": "10%"}, "Young's modulus": {"bar": "unchecked", "least_change_taken_as_resolved": "22%"}}}, "atoms_in_the_cell": {"Cu": 68, "Si": 5, "Ta": 28}, "density_g_per_cm3": 11.511, "youngs_modulus_gpa": 108.502, "mean_coordination": 12.099, "mean_bond_length_angstrom": 2.663, "formation_energy_ev_per_atom": 0.097, "bulk_modulus_gpa": 170.868, "shear_modulus_gpa": 38.913, "failures": [], "structure_from_the_learned_potential": {"cubic_cell_side_angstrom": 11.127, "positions_angstrom": {"Cu": [[4.156, 4.525, 3.825], [2.395, 4.222, 1.203], [10.86, 10.407, 10.305], [2.981, 8.264, 2.603], [3.756, 3.207, 10.553], [1.254, 1.413, 3.488], [1.233, 3.682, 6.025], [8.581, 10.663, 9.596], [2.069, 6.707, 0.651], [10.129, 7.866, 4.697], [1.428, 9.156, 9.049], [6.011, 9.88, 3.876], [0.259, 5.802, 4.415], [4.285, 5.843, 1.752], [7.956, 0.58, 7.415], [0.508, 0.6, 1.136], [1.893, 3.789, 3.657], [0.61, 6.2, 6.693], [4.768, 8.444, 8.171], [10.721, 3.485, 4.013], [3.903, 9.838, 10.138], [9.951, 9.87, 1.396], [1.581, 7.902, 4.726], [10.494, 10.496, 5.248], [6.156, 10.078, 6.478], [0.662, 6.758, 9.037], [7.205, 8.839, 1.88], [7.152, 1.622, 9.446], [6.041, 10.509, 8.873], [5.401, 1.249, 7.486], [0.102, 8.571, 6.811], [0.319, 5.164, 10.959], [9.901, 4.461, 6.106], [8.426, 9.263, 6.038], [2.402, 4.963, 9.535], [4.977, 6.396, 4.915], [2.383, 6.098, 3.152], [9.872, 10.367, 7.615], [7.643, 11.121, 2.192], [0.924, 0.143, 7.444], [5.251, 7.748, 2.867], [2.436, 7.845, 7.174], [6.823, 10.487, 0.033], [7.0, 2.558, 6.42], [7.694, 8.735, 8.363], [7.403, 2.414, 2.299], [10.044, 8.437, 9.009], [8.366, 3.218, 4.459], [0.344, 5.384, 2.131], [4.404, 1.085, 9.698], [10.997, 7.866, 0.077], [5.457, 0.85, 2.741], [0.575, 7.828, 2.464], [4.819, 9.912, 1.47], [0.251, 2.929, 1.756], [8.921, 9.644, 3.585], [8.469, 8.528, 10.913], [2.318, 1.295, 5.672], [2.652, 5.689, 5.492], [1.957, 0.282, 9.784], [0.607, 10.118, 3.188], [5.929, 2.799, 4.238], [3.035, 7.377, 9.561], [6.372, 7.58, 6.632], [3.586, 2.097, 3.651], [4.241, 7.833, 0.459], [4.67, 5.48, 10.467], [4.86, 0.645, 5.229]], "Si": [[1.748, 10.022, 5.646], [6.018, 8.497, 10.234], [8.966, 5.587, 4.312], [6.04, 1.456, 0.423], [9.709, 3.57, 10.473]], "Ta": [[9.021, 1.339, 0.389], [3.235, 10.622, 3.475], [10.305, 1.554, 8.875], [0.053, 4.211, 8.36], [7.07, 3.894, 10.972], [4.177, 5.815, 7.531], [9.151, 6.07, 10.117], [1.895, 9.572, 0.702], [9.029, 6.686, 7.15], [9.107, 4.281, 1.816], [9.236, 7.112, 2.086], [2.439, 2.444, 8.134], [4.148, 8.765, 5.432], [6.687, 6.216, 8.881], [10.214, 1.83, 6.103], [4.127, 3.296, 6.073], [3.496, 10.701, 7.521], [6.834, 5.055, 6.09], [4.893, 3.321, 1.707], [6.706, 5.105, 3.087], [7.387, 7.595, 4.312], [7.644, 0.623, 4.801], [9.822, 1.165, 3.154], [5.412, 3.605, 8.563], [6.807, 6.502, 0.758], [3.22, 1.01, 1.055], [8.353, 3.824, 8.215], [1.194, 2.634, 10.557]]}}, "structure_relaxed_by_dft": {"cubic_cell_side_angstrom": 11.119, "positions_angstrom": {"Cu": [[4.137, 4.528, 3.786], [2.432, 4.216, 1.261], [10.828, 10.338, 10.324], [3.033, 8.213, 2.599], [3.805, 3.211, 10.522], [1.261, 1.389, 3.401], [1.181, 3.581, 6.081], [8.596, 10.688, 9.556], [2.08, 6.706, 0.64], [10.113, 7.898, 4.669], [1.457, 9.146, 9.071], [5.959, 9.863, 3.813], [0.246, 5.784, 4.528], [4.307, 5.843, 1.727], [7.852, 0.448, 7.384], [0.483, 0.621, 1.112], [1.857, 3.769, 3.702], [0.617, 6.211, 6.796], [4.751, 8.456, 8.156], [10.709, 3.397, 4.116], [3.889, 9.826, 10.089], [9.895, 9.897, 1.425], [1.585, 7.866, 4.761], [10.491, 10.508, 5.241], [6.118, 10.037, 6.405], [0.728, 6.735, 9.145], [7.229, 8.826, 1.836], [7.146, 1.625, 9.384], [6.008, 10.483, 8.824], [5.388, 1.253, 7.43], [0.11, 8.603, 6.759], [0.322, 5.137, 11.075], [9.887, 4.449, 6.135], [8.44, 9.277, 6.064], [2.418, 4.955, 9.554], [4.939, 6.375, 4.927], [2.383, 6.076, 3.183], [9.921, 10.39, 7.636], [7.586, 11.111, 2.144], [0.925, 0.236, 7.365], [5.293, 7.699, 2.856], [2.424, 7.86, 7.194], [6.859, 10.467, 11.093], [7.075, 2.562, 6.44], [7.722, 8.755, 8.368], [7.396, 2.41, 2.309], [10.097, 8.363, 8.948], [8.323, 3.292, 4.403], [0.307, 5.386, 2.242], [4.419, 1.076, 9.666], [11.008, 7.904, 0.114], [5.421, 0.869, 2.737], [0.625, 7.821, 2.478], [4.858, 9.928, 1.408], [0.226, 2.955, 1.784], [8.855, 9.678, 3.59], [8.524, 8.546, 10.864], [2.321, 1.315, 5.619], [2.618, 5.609, 5.536], [1.926, 0.288, 9.747], [0.57, 10.112, 3.17], [5.896, 2.816, 4.27], [3.093, 7.342, 9.55], [6.344, 7.565, 6.656], [3.563, 2.108, 3.598], [4.273, 7.84, 0.453], [4.692, 5.461, 10.457], [4.788, 0.626, 5.202]], "Si": [[1.734, 10.033, 5.589], [6.035, 8.474, 10.21], [8.992, 5.615, 4.317], [6.06, 1.433, 0.422], [9.728, 3.552, 10.49]], "Ta": [[9.047, 1.328, 0.374], [3.198, 10.607, 3.386], [10.389, 1.566, 8.935], [0.073, 4.223, 8.406], [7.063, 3.865, 10.931], [4.226, 5.849, 7.528], [9.175, 6.035, 10.176], [1.955, 9.622, 0.726], [9.022, 6.705, 7.129], [9.063, 4.318, 1.795], [9.265, 7.127, 2.084], [2.521, 2.44, 8.155], [4.103, 8.755, 5.407], [6.717, 6.245, 8.906], [9.821, 1.768, 6.204], [4.071, 3.33, 6.061], [3.466, 10.679, 7.467], [6.88, 5.061, 6.085], [4.926, 3.331, 1.682], [6.693, 5.153, 3.112], [7.397, 7.606, 4.343], [7.532, 0.663, 4.732], [9.789, 1.167, 3.165], [5.46, 3.619, 8.499], [6.899, 6.46, 0.737], [3.225, 1.024, 1.018], [8.38, 3.879, 8.271], [1.215, 2.675, 10.57]]}}, "run_times": ["tight r²SCAN relaxation in our DFT code, 6 runs (99 to 101 atoms): 43 to 116 s each on 16 vCPUs (AMD EPYC, Intel Xeon).", "r²SCAN relaxations in our DFT code at a strain of each sign, 25 runs (99 to 101 atoms): 73 to 178 s each on 16 vCPUs (AMD EPYC, Intel Xeon)."]}